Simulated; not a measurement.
{"title": "the dangling bond of (*C)₃Si• taking Br from Br₂, on 4H-SiC(0001), with one H on each top Si atom", "sort": "a dangling bond's halogenation", "process": "chemical etching, by neutral molecules or atoms in a vacuum, with no ions, light or solvent", "equation": "(*C)₃Si• + Br₂(g) → (*C)₃SiBr + Br(g)", "notation": "A star marks an atom that is bound to the rest of the solid, a dot a dangling bond, and (g) one molecule or atom in the gas.", "surface": "4H-SiC(0001), with one H on each top Si atom. On the reacting Si atom, H was taken off, which leaves a dangling bond.", "molecules": ["Br₂, bromine"], "series": [{"series": "A dangling bond takes a halogen from a molecule (the surface: 4H-SiC(0001), with one H on each top Si atom; the site: 1; the atom's end groups: none; the atom's bonds to the solid: 3)", "what_changes": "the etchant", "here": "Br₂"}, {"series": "A dangling bond takes a halogen from a molecule (the etchant: Br₂; the atom's end groups: none; the atom's bonds to the solid: 3)", "what_changes": "the surface and its site", "here": "4H-SiC(0001), with one H on each top Si atom; site 1; (*C)₃Si"}], "method": {"slab": "The slab was cut from the bulk crystal, with 4 bilayers and an H-capped back. The lowest bilayer and its H are held. For this record DFT relaxed all but the 36 held atoms of the slab's 119 (Si₄₈C₄₈H₂₃), in a periodic cell of 10.65 by 10.65 Å at 120° (0.98 nm²) that is 27.5 Å high. The cell's sides and the held atoms' places were set beforehand, with our DFT code, another plane-wave PAW code.", "dft": "Plane-wave PAW DFT in VASP 6.6.1, with a cutoff of 500 eV, the Γ point alone, Gaussian smearing of 0.01 eV and a dipole correction. Each gas is one molecule in a box, at the same cutoff. The PAW datasets are VASP's Br_GW, C_GW_new, H_GW and Si, whose projectors are applied in real space on slabs. Structures were converged on r²SCAN+rVV10's own forces, to 0.03 eV/Å unless a doubt says otherwise, by our optimiser, in which a learned potential only chooses the next point. Each energy is then a single point from a fresh start, with its total moment held at a whole number. Where a closed shell on a slab had orbitals that polarise easily, or a narrow gap, a start with opposed moments was tried too, and a triplet if that won, if the gap was narrow or, in r²SCAN+rVV10, if one atom had filled and empty levels close together. A molecule with a small gap was tried at other total moments. Other methods began from r²SCAN+rVV10's moments, and on a slab kept an open shell's total. The lowest state is given, and that search can miss a lower one. The values in HSE06-D3(BJ), rev-vdW-DF2 and RPBE are such single points on r²SCAN+rVV10's structures, and not those methods' own minima or saddles. RPBE has no dispersion term, so can put a state that dispersion binds, as it does a large adsorbed molecule, far too high. Short launches in RPBE start each run, seed its spins, and print the charges of r²SCAN+rVV10's orbitals, which they then hold still. Their energies and forces, of which VASP can warn, aren't used. HSE06's exact exchange is on VASP's coarser grid (PRECFOCK = Fast), which by an estimate puts about 1% of such cases off by 0.02 to 0.05 eV, or over 10% of a small value.", "search": "Paths were searched with the potential PET-MAD (PET-MAD-S 1.6, learned from r²SCAN without spin), with D3(BJ) added. From 1 choice of reacting atoms it relaxed 80 poses with the bonds half made, tried to climb from 16 of them to saddles, and drove the bonds from 10 other starts, and found 10 paths, repeats included. One of the lowest paths was then tried in DFT. A lower path, or another reaction altogether, may exist. Any barrier between the gas and the path's start wasn't searched for in DFT. Beside those counts, a second search from 33 new starts, with another learned potential, offered DFT no further path. The lowest product was also sought by a second search, from new starts.", "clusters": "A value “on a cluster” is the slab's in HSE06-D3(BJ), plus the named method's less HSE06-D3(BJ)'s on C3H9Br2Si, which is cut from each structure around the reacting atoms, with H on its 9 cut bonds. A gas is its own cluster. Those runs are PySCF's, all-electron and scalar-relativistic (X2C), with density fitting and no counterpoise correction. The functionals are in x2c-TZVPPall with added diffuse functions, and the VV10 and rVV10 terms are evaluated on densities that were converged without them. CCSD(T) is on restricted Hartree–Fock orbitals in x2c-TZVPPall, with a frozen core, and without the empty natural orbitals that MP2 and HSE06 hardly fill. MP2 adds those orbitals and the step to x2c-QZVPPall with diffuse functions, without extrapolating. Whatever the cluster leaves out, such as most of a molecule's binding by dispersion, stays the hybrid's. As a test of the cut, the change from r²SCAN+rVV10 to HSE06-D3(BJ) in the reaction energy differs by 0.15 eV between cluster and slab, or 8% of that value. In six steps of deposition, ωB97M-V's values on a cluster lay a mean 0.07 eV (6%) from its values on the whole slab in our DFT code, mostly binding more, and 0.19 eV (25%) for one adsorption.", "zero_point_terms": "They are harmonic, from the vibrations of 6 atoms at and around the reacting bonds, with all the others held. DFT's are from central differences of 0.03 Å, which soften the turning of an X–H, so that a free H₂'s or HF's reads up to about 200i cm⁻¹. "}, "known_errors": ["For five abstractions of H from silanes and germane by H or Br atoms in the gas, whose measured activation energies are 0.03 to 0.22 eV, r²SCAN+rVV10 and HSE06-D3(BJ) gave no barrier, and CCSD(T) on r²SCAN+rVV10's paths was 67% too low, so all missed our mark. These checks, and any counts of repeated searches, are from calculations in our DFT code, another code. The quickest 26 of 28 steps that were searched afresh in both codes had the same sort of outcome, though in one a search found only a part of the path. Their r²SCAN+rVV10 barriers and other energies differed by a mean 0.018 eV (under 2%), and by at most 0.05 eV but for two reaction energies (0.13 and 0.28 eV), whose searches probably found different products. The other 2 weren't compared.", "In a random 44 steps with a whole barrier, a harder search from another seed moved that by a mean 0.04 eV (3%), and lowered no highest saddle by over 0.05 eV, but in two it found only a barrier 0.3 or 0.5 eV (5 or 48%) higher. Of eight with a partial or stray path, it lowered one by 1.05 eV (75% of those barriers' mean). Of 11 with no barrier, it gave a saddle in one. ", "Energies are electronic ones, extrapolated to no smearing, with no zero-point, thermal or entropy terms and no spin–orbit coupling. They hold for this slab and coverage, and the slab's size wasn't varied for this case."], "doubts": ["Semilocal DFT spreads an unpaired electron too widely, which usually lowers a radical's barriers, and can remove them.", "Spin–orbit coupling is left out. It would lower the freed halogen atom, so the reaction energy is too high, and more so for Br than for Cl."], "reacting_bonds": {"mechanism_searched": "The reacting Si atom takes Br from the molecule, whose rest leaves as a radical.", "site_and_mechanism": "directly", "bonds_to_form": ["Si85–Br120"], "bonds_to_break": ["Br120–Br121"]}, "outcome": "No barrier was found along this path. DFT followed it downhill to the reacted state. It starts 0.67 eV below the reactants apart, with the gas's nearest atom 3.3 Å from one of the surface's. The step's largest rise is from the path's end to the products apart.", "values": [{"quantity": "barrier from the path's start to its end", "definition": "No saddle was found, in r²SCAN+rVV10. The other methods didn't test that.", "eV": {"r²SCAN+rVV10": 0.0}}, {"quantity": "largest rise", "definition": "Each method's own largest rise from one state to a later one, between the reactants and the products, among the states that it calculated. In r²SCAN+rVV10 it's from the path's end to the products apart.", "eV": {"r²SCAN+rVV10": 0.35, "CCSD(T) on a cluster": 0.16, "HSE06-D3(BJ)": 0.35, "rev-vdW-DF2": 0.45, "RPBE": 0.14, "ωB97M-V on a cluster": 0.21}, "agreement": "The slab's 3 methods with dispersion span 0.10 eV, or 29% of r²SCAN+rVV10's value.", "zero_point_term_to_add_eV": {"r²SCAN+rVV10": -0.01}}, {"quantity": "reaction energy", "definition": "The energy of the products apart less that of the reactants apart. It's negative where the step releases energy. The surface after was relaxed from this path's end, and may not be in its lowest form.", "eV": {"r²SCAN+rVV10": -1.95, "CCSD(T) on a cluster": -2.32, "HSE06-D3(BJ)": -2.12, "rev-vdW-DF2": -1.75, "RPBE": -1.37, "ωB97M-V on a cluster": -2.4}, "agreement": "The slab's 3 methods with dispersion agree on the sign, and span 0.37 eV, or 19% of r²SCAN+rVV10's value. RPBE, without dispersion, has the same sign as r²SCAN+rVV10.", "zero_point_term_to_add_eV": {"r²SCAN+rVV10": 0.02}}, {"quantity": "reaction energy before anything leaves", "definition": "The energy of the path's end less that of the reactants apart.", "eV": {"r²SCAN+rVV10": -2.3, "CCSD(T) on a cluster": -2.48, "HSE06-D3(BJ)": -2.47, "rev-vdW-DF2": -2.2, "RPBE": -1.51, "ωB97M-V on a cluster": -2.62}, "agreement": "The slab's 3 methods with dispersion agree on the sign, and span 0.27 eV, or 12% of r²SCAN+rVV10's value. RPBE, without dispersion, has the same sign as r²SCAN+rVV10.", "zero_point_term_to_add_eV": {"r²SCAN+rVV10": 0.02}}, {"quantity": "desorption energy of what leaves", "definition": "The energy of the products apart less that of the path's end. It includes the surface's relaxation afterwards, and no barrier to it was searched for.", "eV": {"r²SCAN+rVV10": 0.35, "CCSD(T) on a cluster": 0.16, "HSE06-D3(BJ)": 0.35, "rev-vdW-DF2": 0.45, "RPBE": 0.14, "ωB97M-V on a cluster": 0.21}, "agreement": "The slab's 3 methods with dispersion agree on the sign, and span 0.10 eV, or 29% of r²SCAN+rVV10's value. RPBE, without dispersion, has the same sign as r²SCAN+rVV10.", "zero_point_term_to_add_eV": {"r²SCAN+rVV10": -0.01}}], "notes": ["A separate search over sites and conformers found no product of this equation alone that lies more than 0.05 eV below this path's."], "states": {"about": "All of these are r²SCAN+rVV10's, unless a key names another method. An atom's number is its place in the cell, and a bonded neighbour is any atom within about 1.3 times the sum of the covalent radii, which at a saddle can be a mere contact. Energies count from the surface before the step, with any arriving gas far away. An atom's moment is that within its Voronoi cell. A slab's gap and edges are those of the whole thin slab at its k-points, surface states and underside included, so they aren't the material's own. Where a molecule has no bound empty level, its LUMO is a state of its box. The dipole is the whole cell's, and is positive where its positive end is on top. Bader's charges are from VASP's smooth valence density, in basins that critic2 found, and in tests lay up to 0.23 e from those of our DFT code (about 6% of Si's, and 10% of H's). ", "in_order": [{"state": "the surface before the step", "is": "a minimum", "bonded_neighbours_Å": {"Si85": "C82 1.88, C73 1.88, C83 1.88"}, "bader_charges_e": {"Si85": 2.06}, "moments_muB": {"cell": 1.0, "Si85": 0.64}, "gap_eV": {"r²SCAN+rVV10": 1.74, "HSE06-D3(BJ)": 2.21}, "band_edges_from_the_vacuum_eV": {"r²SCAN+rVV10": {"highest_filled": -5.37, "lowest_empty": -3.63}, "HSE06-D3(BJ)": {"highest_filled": -5.63, "lowest_empty": -3.42}}, "dipole_e_Å": -1.04}, {"state": "the arriving gas", "is": "a molecule of Br₂", "lengths_Å": {"Br120–Br121": 2.29}, "bonded_neighbours_Å": {"Br120": "Br121 2.29", "Br121": "Br120 2.29"}, "bader_charges_e": {"Br120": 0.0, "Br121": 0.0}, "homo_lumo_gap_eV": {"r²SCAN+rVV10": 2.64, "HSE06-D3(BJ)": 3.7}}, {"state": "the path's start", "is": "no minimum, but the point from which DFT's free relaxation began, as the potential's search placed it", "energy_eV": -0.67, "lengths_Å": {"Si85–Br120": 3.26, "Br120–Br121": 2.44}}, {"state": "the path's end", "is": "a minimum", "energy_eV": -2.3, "lengths_Å": {"Si85–Br120": 2.29, "Br120–Br121": 2.97}, "bonded_neighbours_Å": {"Si85": "C73 1.86, C82 1.86, C83 1.87, Br120 2.29", "Br120": "Si85 2.29", "Br121": "none"}, "bader_charges_e": {"Si85": 2.7, "Br120": -0.55, "Br121": -0.16}, "moments_muB": {"cell": 1.0, "Br121": 0.78, "Br120": 0.17}, "gap_eV": {"r²SCAN+rVV10": 0.74, "HSE06-D3(BJ)": 1.49}, "dipole_e_Å": -1.38}, {"state": "the surface after the step", "is": "a minimum", "lengths_Å": {"Si85–Br120": 2.25}, "bonded_neighbours_Å": {"Si85": "C82 1.87, C83 1.87, C73 1.87, Br120 2.25", "Br120": "Si85 2.25"}, "bader_charges_e": {"Si85": 2.72, "Br120": -0.69}, "gap_eV": {"r²SCAN+rVV10": 2.82, "HSE06-D3(BJ)": 3.42}, "band_edges_from_the_vacuum_eV": {"r²SCAN+rVV10": {"highest_filled": -6.27, "lowest_empty": -3.45}, "HSE06-D3(BJ)": {"highest_filled": -6.66, "lowest_empty": -3.24}}, "dipole_e_Å": -1.12}, {"state": "the leaving gas", "is": "an atom of Br", "bonded_neighbours_Å": {"Br121": "none"}, "bader_charges_e": {"Br121": 0.0}, "moments_muB": {"molecule": 1.0, "Br121": 1.0}}]}, "structures": {"about": "Positions in Å of the reacting groups and the atoms that hold them, with the vacuum along +z. The minima and saddles are r²SCAN+rVV10's. The slab is periodic in its plane, so two bonded atoms may be printed a cell apart.", "the path's start": "C73 -0.89 4.62 14.71; C82 -3.55 3.08 14.71; C83 -3.56 6.16 14.70; Si85 -2.67 4.63 15.28; Br120 -2.64 4.56 18.55; Br121 -2.09 3.19 20.48", "the path's end": "C73 -0.88 4.61 14.67; C82 -3.55 3.07 14.67; C83 -3.55 6.15 14.67; Si85 -2.66 4.61 15.23; Br120 -2.68 4.65 17.52; Br121 -1.50 2.59 19.29"}, "notes_on_the_results": {"doubts": ["It ends on a hexagonally stacked bilayer, which is one of this polytype's two sorts of terrace."]}, "run_times": ["search for the step's paths with the learned potential PET-MAD and D3(BJ) (121 atoms): 1,372 s on 16 vCPUs (AMD EPYC).", "starts for a second search with the learned potential PET-MAD and D3(BJ) (121 atoms): 378 s on 8 vCPUs (AMD EPYC).", "searches for saddles and their ends with a learned potential, and not DFT (121 atoms): 11 s on one shared H100.", "search for the lowest product with the learned potential PET-MAD and D3(BJ) (121 atoms): 124 s on 16 vCPUs (AMD EPYC).", "first guesses at the step's saddles with the learned potential PET-MAD and D3(BJ) (121 atoms): 399 s on 16 vCPUs (AMD EPYC).", "relaxations with a learned potential, and not DFT (120 atoms): 11 s on one shared H100.", "checks of the proposed structures with the learned potential PET-MAD and D3(BJ) (121 atoms): 45 s on 8 vCPUs (AMD EPYC).", "single points of a molecule or a capped cluster in HSE06-D3(BJ), ωB97M-V, r²SCAN+rVV10, in a triple-zeta basis, in PySCF, 5 runs (1 to 15 atoms): 13 to 261 s each on 8 vCPUs (AMD EPYC, Intel Xeon).", "CCSD(T) of a molecule or a capped cluster in a triple-zeta basis, with MP2 in a quadruple-zeta one, in PySCF, 2 runs (13 to 15 atoms): 183 to 2,054 s each on 16 vCPUs (AMD EPYC).", "CCSD(T) of a molecule or a capped cluster in a triple-zeta basis, with MP2 in a quadruple-zeta one, in PySCF, 3 runs (1 to 14 atoms): 15 to 179 s each on 8 vCPUs (AMD EPYC, Intel Xeon)."]}